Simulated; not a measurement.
{"title": "HF breaking the Si–C back bond of (*C)₃SiF, with H₂O as the proton's relay, on 4H-SiC(0001), with one H on each top Si atom", "sort": "cleavage of a back bond", "process": "chemical etching, by neutral molecules or atoms in a vacuum, with no ions, light or solvent", "equation": "(*C)₃SiF + HF(g) + H₂O(g) → (*C)₂SiF₂ + *CH + H₂O(g)", "notation": "A star marks an atom that is bound to the rest of the solid, a dot a dangling bond, and (g) one molecule or atom in the gas.", "surface": "4H-SiC(0001), with one H on each top Si atom. On the reacting Si atom, F took the place of H.", "molecules": ["HF, hydrogen fluoride", "H₂O, water"], "series": [{"series": "A molecule breaks one of a surface atom's bonds (the etchant: HF; the surface: 4H-SiC(0001), with one H on each top Si atom; the site: 1; the bond: to *C (a back bond); the atom's end groups: F; the atom's bonds to the solid: 3)", "what_changes": "the proton's relay", "here": "H₂O"}, {"series": "A molecule breaks one of a surface atom's bonds (the etchant: HF; the proton's relay: H₂O; the atom's end groups: F; the atom's bonds to the solid: 3; the kind of bond: one to the solid)", "what_changes": "the surface and its site, and where an atom has unlike bonds the one that breaks", "here": "4H-SiC(0001), with one H on each top Si atom; site 1; (*C)₃SiF; bond to *C (a back bond)"}, {"series": "A molecule breaks one of a surface atom's bonds (the etchant: HF; the proton's relay: H₂O; the surface: 4H-SiC(0001), with one H on each top Si atom; the site: 1; the atom's end groups at first: F; the kind of bond: one to the solid; the earlier steps' gas: HF)", "what_changes": "the number of earlier steps on that atom", "here": "0, (*C)₃SiF, bond to *C (a back bond)"}], "method": {"slab": "The slab was cut from the bulk crystal, with 4 bilayers and an H-capped back. The lowest bilayer and its H are held. For this record DFT relaxed all but the 36 held atoms of the slab's 120 (Si₄₈C₄₈H₂₃F), in a periodic cell of 10.65 by 10.65 Å at 120° (0.98 nm²) that is 27.5 Å high. The cell's sides and the held atoms' places were set beforehand, with our DFT code, another plane-wave PAW code.", "dft": "Plane-wave PAW DFT in VASP 6.6.1, with a cutoff of 500 eV, the Γ point alone, Gaussian smearing of 0.01 eV and a dipole correction. Each gas is one molecule in a box, at the same cutoff. The PAW datasets are VASP's C_GW_new, F_GW_new, H_GW, O_GW_new and Si, whose projectors are applied in real space on slabs. Structures were converged on r²SCAN+rVV10's own forces, to 0.03 eV/Å unless a doubt says otherwise, by our optimiser, in which a learned potential only chooses the next point. Each energy is then a single point from a fresh start, with its total moment held at a whole number. Where a closed shell on a slab had orbitals that polarise easily, or a narrow gap, a start with opposed moments was tried too, and a triplet if that won, if the gap was narrow or, in r²SCAN+rVV10, if one atom had filled and empty levels close together. A molecule with a small gap was tried at other total moments. Other methods began from r²SCAN+rVV10's moments, and on a slab kept an open shell's total. The lowest state is given, and that search can miss a lower one. The values in HSE06-D3(BJ), rev-vdW-DF2 and RPBE are such single points on r²SCAN+rVV10's structures, and not those methods' own minima or saddles. RPBE has no dispersion term, so can put a state that dispersion binds, as it does a large adsorbed molecule, far too high. Short launches in RPBE start each run, seed its spins, and print the charges of r²SCAN+rVV10's orbitals, which they then hold still. Their energies and forces, of which VASP can warn, aren't used. HSE06's exact exchange is on VASP's coarser grid (PRECFOCK = Fast), which by an estimate puts about 1% of such cases off by 0.02 to 0.05 eV, or over 10% of a small value.", "search": "Paths were searched with the potential PET-MAD (PET-MAD-S 1.6, learned from r²SCAN without spin), with D3(BJ) added. From 3 choices of reacting atoms it relaxed 160 poses with the bonds half made, tried to climb from 10 of them to saddles, and drove the bonds from 16 other starts, and found 15 paths, repeats included. 4 of the lowest paths were then tried in DFT. The record gives one that runs downhill from the gas if there is one, and otherwise the lowest, preferring those without side reactions. Each saddle has a negative curvature in DFT, and was followed down on both sides. A lower path, or another reaction altogether, may exist. Any barrier between the gas and the path's start wasn't searched for in DFT. Beside those counts, a second search from 29 new starts, with another learned potential, offered DFT two further paths. The lowest product was also sought by a second search, from new starts.", "zero_point_terms": "They are harmonic, from the vibrations of 15 atoms at and around the reacting bonds, with all the others held. DFT's are from central differences of 0.03 Å, which soften the turning of an X–H, so that a free H₂'s or HF's reads up to about 200i cm⁻¹. "}, "known_errors": ["Where 17 saddles from the same search were set against experiments, mostly for small molecules on silicon and metals, r²SCAN+rVV10's energy from the gas was off by 0.38 eV on average (70% of their mean size), and too low in 16. Against seven measured activation energies of eliminations from silanes, halodisilanes and germanes in the gas, r²SCAN+rVV10 with zero-point terms was off by 0.18 eV on average (8%), and missed our mark on the changes between like reactions (0.28 eV off, or about 100% of their mean size). On those molecules ωB97M-V (7%) and CCSD(T) (5%) met our marks. The highest step of one atom's removal didn't predict the measured activation energies of eight whole etches of Si and SiO₂, and missed our mark. Three of those, all by halogens or their atoms, had a stage for which no path to a stable product was found, and the other five were off by 0.8 eV on average (about 80%). These checks, and any counts of repeated searches, are from calculations in our DFT code, another code. The quickest 26 of 28 steps that were searched afresh in both codes had the same sort of outcome, though in one a search found only a part of the path. Their r²SCAN+rVV10 barriers and other energies differed by a mean 0.018 eV (under 2%), and by at most 0.05 eV but for two reaction energies (0.13 and 0.28 eV), whose searches probably found different products. The other 2 weren't compared.", "In a random 44 steps with a whole barrier, a harder search from another seed moved that by a mean 0.04 eV (3%), and lowered no highest saddle by over 0.05 eV, but in two it found only a barrier 0.3 or 0.5 eV (5 or 48%) higher. Of eight with a partial or stray path, it lowered one by 1.05 eV (75% of those barriers' mean). Of 11 with no barrier, it gave a saddle in one. ", "Energies are electronic ones, extrapolated to no smearing, with no zero-point, thermal or entropy terms and no spin–orbit coupling. They hold for this slab and coverage, and the slab's size wasn't varied for this case."], "doubts": ["Some of these results are doubtful; see the notes after them."], "reacting_bonds": {"mechanism_searched": "The reacting Si atom gains F, and the C atom from which it parts gains H. The proton goes by way of H₂O, which takes it and gives up one of its own.", "site_and_mechanism": "by a relay", "bonds_to_form": ["Si85–F121", "O123–H122", "C73–H124"], "bonds_to_break": ["F121–H122", "O123–H124", "Si85–C73"]}, "outcome": "Two saddles were found on the path.", "values": [{"quantity": "barrier, for a part of the step", "definition": "The energy of saddle 2 less that of the path's start. It's the path's largest rise from a minimum to a later saddle. Each method takes its own largest such value, among the sound states that it calculated, so in HSE06-D3(BJ) and RPBE it's from the path's start to saddle 1.", "eV": {"r²SCAN+rVV10": 2.99, "HSE06-D3(BJ)": 3.22, "rev-vdW-DF2": 2.97, "RPBE": 3.65}, "agreement": "The slab's 3 methods with dispersion span 0.25 eV, or 8% of r²SCAN+rVV10's value.", "zero_point_term_to_add_eV": {"r²SCAN+rVV10": -0.06}}, {"quantity": "saddle's energy from the gas, for a part of the step", "definition": "The energy of saddle 2 less that of the reactants apart. It's negative where the saddle lies below the gas's level. Each method takes its own largest such value, among the sound states that it calculated, so in HSE06-D3(BJ) and RPBE it's from the reactants apart to saddle 1.", "eV": {"r²SCAN+rVV10": 2.21, "HSE06-D3(BJ)": 2.48, "rev-vdW-DF2": 2.25, "RPBE": 3.29}, "agreement": "The slab's 3 methods with dispersion agree on the sign, and span 0.27 eV, or 12% of r²SCAN+rVV10's value. RPBE, without dispersion, has the same sign as r²SCAN+rVV10.", "zero_point_term_to_add_eV": {"r²SCAN+rVV10": 0.09}}, {"quantity": "reverse barrier, for a part of the step", "definition": "The energy of saddle 2 less that of the path's end. It's the largest such rise on the way back from the path's end. Each method takes its own largest such value, among the sound states that it calculated, so in HSE06-D3(BJ) and RPBE it's from the path's end to saddle 1.", "eV": {"r²SCAN+rVV10": 1.64, "HSE06-D3(BJ)": 1.72, "rev-vdW-DF2": 1.53, "RPBE": 1.89}, "agreement": "The slab's 3 methods with dispersion span 0.19 eV, or 12% of r²SCAN+rVV10's value.", "zero_point_term_to_add_eV": {"r²SCAN+rVV10": -0.07}}, {"quantity": "largest rise, for a part of the step", "definition": "Each method's own largest rise from one state to a later one, between the reactants and the products, among the states that it calculated. In r²SCAN+rVV10 it's from the path's start to saddle 2.", "eV": {"r²SCAN+rVV10": 2.99, "HSE06-D3(BJ)": 3.22, "rev-vdW-DF2": 2.97, "RPBE": 3.65}, "agreement": "The slab's 3 methods with dispersion span 0.25 eV, or 8% of r²SCAN+rVV10's value.", "zero_point_term_to_add_eV": {"r²SCAN+rVV10": -0.06}}, {"quantity": "adsorption energy", "definition": "The energy of the path's start less that of the reactants apart. It's negative where the gas binds, before it reacts. Only places near the reacting sites were searched.", "eV": {"r²SCAN+rVV10": -0.77, "HSE06-D3(BJ)": -0.74, "rev-vdW-DF2": -0.72, "RPBE": -0.36}, "agreement": "The slab's 3 methods with dispersion agree on the sign, and span 0.05 eV, or 6% of r²SCAN+rVV10's value. RPBE, without dispersion, has the same sign as r²SCAN+rVV10.", "zero_point_term_to_add_eV": {"r²SCAN+rVV10": 0.15}}, {"quantity": "reaction energy", "definition": "The energy of the products apart less that of the reactants apart. It's negative where the step releases energy. The surface after was relaxed from this path's end, and may not be in its lowest form.", "eV": {"r²SCAN+rVV10": 0.75, "HSE06-D3(BJ)": 0.93, "rev-vdW-DF2": 0.89, "RPBE": 1.41}, "agreement": "The slab's 3 methods with dispersion agree on the sign, and span 0.18 eV, or 24% of r²SCAN+rVV10's value. RPBE, without dispersion, has the same sign as r²SCAN+rVV10.", "zero_point_term_to_add_eV": {"r²SCAN+rVV10": 0.12}}, {"quantity": "reaction energy before anything leaves", "definition": "The energy of the path's end less that of the reactants apart.", "eV": {"r²SCAN+rVV10": 0.57, "HSE06-D3(BJ)": 0.76, "rev-vdW-DF2": 0.72, "RPBE": 1.41}, "agreement": "The slab's 3 methods with dispersion agree on the sign, and span 0.19 eV, or 33% of r²SCAN+rVV10's value. RPBE, without dispersion, has the same sign as r²SCAN+rVV10.", "zero_point_term_to_add_eV": {"r²SCAN+rVV10": 0.16}}, {"quantity": "desorption energy of what leaves", "definition": "The energy of the products apart less that of the path's end. It includes the surface's relaxation afterwards, and no barrier to it was searched for.", "eV": {"r²SCAN+rVV10": 0.17, "HSE06-D3(BJ)": 0.17, "rev-vdW-DF2": 0.16, "RPBE": 0.0}, "agreement": "The slab's 3 methods with dispersion agree on the sign, and span 0.01 eV, or 6% of r²SCAN+rVV10's value.", "zero_point_term_to_add_eV": {"r²SCAN+rVV10": -0.04}}], "notes": ["Where two minima follow each other on the path, the saddle between them wasn't located. They can differ in conformation or in bonding.", "A separate search over sites and conformers found no product of this equation alone that lies more than 0.05 eV below this path's.", "No rate is given, since the barrier or the vibrations that were calculated don't support one."], "states": {"about": "All of these are r²SCAN+rVV10's, unless a key names another method. An atom's number is its place in the cell, and a bonded neighbour is any atom within about 1.3 times the sum of the covalent radii, which at a saddle can be a mere contact. Energies count from the surface before the step, with any arriving gas far away. An imaginary wavenumber is from DFT's curvature along a direction that the optimiser's model gave, so its size is roughly a lower limit. Stiff vibrations are the harmonic ones above 1300 cm⁻¹, of the atoms around the reacting bonds alone. A slab's gap and edges are those of the whole thin slab at its k-points, surface states and underside included, so they aren't the material's own. Where a molecule has no bound empty level, its LUMO is a state of its box. The dipole is the whole cell's, and is positive where its positive end is on top. Bader's charges are from VASP's smooth valence density, in basins that critic2 found, and in tests lay up to 0.23 e from those of our DFT code (about 6% of Si's, and 10% of H's). ", "in_order": [{"state": "the surface before the step", "is": "a minimum", "lengths_Å": {"Si85–C73": 1.86}, "stiff_vibrations_per_cm": [2187, 2193], "bonded_neighbours_Å": {"C73": "Si85 1.86, Si88 1.88, Si89 1.88, Si61 1.90", "Si85": "F120 1.61, C82 1.86, C73 1.86, C83 1.86"}, "bader_charges_e": {"C73": -2.76, "Si85": 2.92}, "gap_eV": {"r²SCAN+rVV10": 2.82, "HSE06-D3(BJ)": 3.42}, "band_edges_from_the_vacuum_eV": {"r²SCAN+rVV10": {"highest_filled": -6.31, "lowest_empty": -3.49}, "HSE06-D3(BJ)": {"highest_filled": -6.71, "lowest_empty": -3.29}}, "dipole_e_Å": -1.14}, {"state": "the first arriving gas", "is": "a molecule of HF", "lengths_Å": {"F121–H122": 0.92}, "stiff_vibrations_per_cm": [4055], "bonded_neighbours_Å": {"F121": "H122 0.92", "H122": "F121 0.92"}, "bader_charges_e": {"F121": -0.77, "H122": 0.77}, "homo_lumo_gap_eV": {"r²SCAN+rVV10": 9.72, "HSE06-D3(BJ)": 10.73}}, {"state": "the second arriving gas", "is": "a molecule of H₂O", "lengths_Å": {"O123–H124": 0.96}, "stiff_vibrations_per_cm": [1629, 3778, 3882], "bonded_neighbours_Å": {"O123": "H124 0.96, H125 0.96", "H124": "O123 0.96"}, "bader_charges_e": {"O123": -1.25, "H124": 0.62}, "homo_lumo_gap_eV": {"r²SCAN+rVV10": 7.19, "HSE06-D3(BJ)": 7.95}}, {"state": "the path's start", "is": "a minimum", "energy_eV": -0.77, "lengths_Å": {"Si85–F121": 5.1, "O123–H122": 1.61, "C73–H124": 4.57, "F121–H122": 0.96, "O123–H124": 0.96, "Si85–C73": 1.86}, "stiff_vibrations_per_cm": [1633, 2162, 2223, 3311, 3705, 3831], "bonded_neighbours_Å": {"C73": "Si85 1.86, Si88 1.88, Si89 1.89, Si61 1.90", "Si85": "F120 1.62, C83 1.86, C82 1.86, C73 1.86", "F121": "H122 0.96", "H122": "F121 0.96", "O123": "H124 0.96, H125 0.97", "H124": "O123 0.96"}, "bader_charges_e": {"C73": -2.77, "Si85": 2.91, "F121": -0.82, "H122": 0.77, "O123": -1.27, "H124": 0.64, "sum over the atoms from the gas": -0.01}, "gap_eV": {"r²SCAN+rVV10": 2.82, "HSE06-D3(BJ)": 3.42}, "dipole_e_Å": -1.3}, {"state": "saddle 1", "is": "a saddle", "energy_eV": 2.19, "lengths_Å": {"Si85–F121": 2.51, "O123–H122": 0.98, "C73–H124": 1.29, "F121–H122": 1.73, "O123–H124": 1.5, "Si85–C73": 1.93}, "angles_deg": {"H122–F121–Si85": 92, "C73–Si85–F121": 77, "F121–H122–O123": 135, "H124–O123–H122": 94, "O123–H124–C73": 177, "Si85–C73–H124": 86}, "imaginary_wavenumber_per_cm": 448, "stiff_vibrations_per_cm": [1616, 2227, 2256, 3523, 3761], "bonded_neighbours_Å": {"C73": "H124 1.29, Si85 1.93, Si88 1.93, Si89 1.96, Si61 2.19", "Si85": "F120 1.62, C83 1.85, C82 1.86, C73 1.93", "F121": "Si86 1.83", "H122": "O123 0.98", "O123": "H125 0.97, H122 0.98", "H124": "C73 1.29"}, "bader_charges_e": {"C73": -2.46, "Si85": 2.9, "F121": -0.88, "H122": 0.69, "O123": -1.23, "H124": 0.38}, "gap_eV": {"r²SCAN+rVV10": 2.74, "HSE06-D3(BJ)": 3.34}, "dipole_e_Å": -1.01, "other_bonds_since_the_reactants": "Si86–F121 formed"}, {"state": "intermediate 1", "is": "a minimum", "energy_eV": 2.17, "lengths_Å": {"Si85–F121": 2.48, "O123–H122": 0.97, "C73–H124": 1.17, "F121–H122": 1.87, "O123–H124": 1.92, "Si85–C73": 1.93}, "other_bonds_since_the_reactants": "Si86–F121 formed"}, {"state": "saddle 2", "is": "a saddle", "energy_eV": 2.21, "lengths_Å": {"Si85–F121": 2.07, "O123–H122": 0.97, "C73–H124": 1.15, "F121–H122": 1.92, "O123–H124": 2.18, "Si85–C73": 1.94}, "angles_deg": {"H122–F121–Si85": 105, "C73–Si85–F121": 80, "F121–H122–O123": 134, "H124–O123–H122": 83, "O123–H124–C73": 168, "Si85–C73–H124": 88}, "stiff_vibrations_per_cm": [1629, 2255, 2272, 2470, 3697, 3821], "bonded_neighbours_Å": {"C73": "H124 1.15, Si85 1.94, Si88 1.95, Si89 2.02, Si61 2.10", "Si85": "F120 1.62, F121 2.07, C83 1.87, C82 1.92, C73 1.94", "F121": "Si86 2.00, Si85 2.07", "H122": "O123 0.97", "O123": "H125 0.96, H122 0.97", "H124": "C73 1.15"}, "bader_charges_e": {"C73": -2.3, "Si85": 2.92, "F121": -0.88, "H122": 0.66, "O123": -1.26, "H124": 0.21}, "gap_eV": {"r²SCAN+rVV10": 2.79, "HSE06-D3(BJ)": 3.38}, "dipole_e_Å": -1.16, "other_bonds_since_the_reactants": "Si86–F121 formed"}, {"state": "intermediate 2", "is": "a minimum", "energy_eV": 2.15, "lengths_Å": {"Si85–F121": 1.79, "O123–H122": 0.97, "C73–H124": 1.13, "F121–H122": 1.94, "O123–H124": 2.74, "Si85–C73": 1.96}, "other_bonds_since_the_reactants": "Si89–H124 formed"}, {"state": "the path's end", "is": "a minimum", "energy_eV": 0.57, "lengths_Å": {"Si85–F121": 1.61, "O123–H122": 0.96, "C73–H124": 1.08, "F121–H122": 2.09, "O123–H124": 4.73, "Si85–C73": 2.87}, "stiff_vibrations_per_cm": [1631, 2211, 2241, 3198, 3758, 3863], "bonded_neighbours_Å": {"C73": "H124 1.08, Si61 1.85, Si89 1.86, Si88 1.86", "Si85": "F120 1.61, F121 1.61, C82 1.87, C83 1.87, H124 1.88", "F121": "Si85 1.61", "H122": "O123 0.96", "O123": "H125 0.96, H122 0.96", "H124": "C73 1.08, Si85 1.88"}, "bader_charges_e": {"C73": -1.99, "Si85": 2.98, "F121": -0.86, "H122": 0.63, "O123": -1.26, "H124": -0.14}, "gap_eV": {"r²SCAN+rVV10": 2.77, "HSE06-D3(BJ)": 3.38}, "dipole_e_Å": -1.04, "other_bonds_since_the_reactants": "Si85–H124 formed"}, {"state": "the surface after the step", "is": "a minimum", "lengths_Å": {"Si85–F121": 1.6, "C73–H124": 1.08, "Si85–C73": 2.87}, "stiff_vibrations_per_cm": [2213, 2218, 3205], "bonded_neighbours_Å": {"C73": "H124 1.08, Si61 1.85, Si88 1.86, Si89 1.86", "Si85": "F121 1.60, F120 1.61, C83 1.87, C82 1.87, H124 1.88", "F121": "Si85 1.60", "H124": "C73 1.08, Si85 1.88"}, "bader_charges_e": {"C73": -1.99, "Si85": 2.98, "F121": -0.85, "H124": -0.13}, "gap_eV": {"r²SCAN+rVV10": 2.78, "HSE06-D3(BJ)": 3.38}, "band_edges_from_the_vacuum_eV": {"r²SCAN+rVV10": {"highest_filled": -6.38, "lowest_empty": -3.6}, "HSE06-D3(BJ)": {"highest_filled": -6.78, "lowest_empty": -3.4}}, "dipole_e_Å": -1.17, "other_bonds_since_the_reactants": "Si85–H124 formed"}, {"state": "the leaving gas", "is": "a molecule of H₂O", "lengths_Å": {"O123–H122": 0.96}, "stiff_vibrations_per_cm": [1635, 3783, 3886], "bonded_neighbours_Å": {"H122": "O123 0.96", "O123": "H125 0.96, H122 0.96"}, "bader_charges_e": {"H122": 0.62, "O123": -1.24}, "homo_lumo_gap_eV": {"r²SCAN+rVV10": 7.19, "HSE06-D3(BJ)": 7.96}}]}, "structures": {"about": "Positions in Å of the reacting groups and the atoms that hold them, with the vacuum along +z. The minima and saddles are r²SCAN+rVV10's. The slab is periodic in its plane, so two bonded atoms may be printed a cell apart.", "the path's start": "Si61 -0.88 4.61 12.75; C73 -0.89 4.61 14.65; C82 -3.55 3.08 14.65; C83 -3.55 6.15 14.65; Si85 -2.66 4.61 15.21; Si86 -2.66 7.69 15.28; Si88 0.00 3.07 15.26; Si89 0.00 6.15 15.27; F120 -2.66 4.60 16.83; F121 -0.65 7.67 18.76; H122 -0.83 6.75 18.96; O123 -1.16 5.19 19.18; H124 -0.37 4.64 19.19; H125 -1.68 4.89 18.43", "saddle 1": "Si61 -0.88 4.61 12.79; C73 -0.88 4.60 14.98; C82 -3.56 3.06 14.63; C83 -3.57 6.17 14.70; Si85 -2.78 4.61 15.31; Si86 -2.65 7.66 15.50; Si88 0.07 2.93 15.26; Si89 0.07 6.28 15.33; F120 -3.10 4.34 16.87; F121 -1.94 6.50 16.73; H122 -1.21 5.40 17.85; O123 -0.67 4.59 17.77; H124 -0.76 4.56 16.27; H125 -1.25 3.88 18.08", "saddle 2": "Si61 -0.87 4.61 12.79; C73 -0.88 4.58 14.89; C82 -3.55 3.09 14.65; C83 -3.59 6.16 14.69; Si85 -2.75 4.66 15.42; Si86 -2.66 7.67 15.42; Si88 0.06 2.91 15.26; Si89 0.08 6.30 15.31; F120 -3.06 4.17 16.93; F121 -1.99 6.19 16.59; H122 -1.18 5.30 18.09; O123 -0.50 4.62 18.18; H124 -0.60 4.63 16.00; H125 -0.96 3.86 18.54", "the path's end": "Si61 -0.82 4.61 12.69; C73 -0.68 4.61 14.53; C82 -3.62 3.08 14.80; C83 -3.63 6.14 14.80; Si85 -3.26 4.61 15.80; Si86 -2.68 7.70 15.31; Si88 0.04 3.05 15.25; Si89 0.03 6.17 15.25; F120 -4.30 4.61 17.03; F121 -2.00 4.62 16.81; H122 -1.61 3.45 18.50; O123 -1.33 2.66 18.97; H124 -1.75 4.60 14.68; H125 -1.56 2.83 19.89"}, "notes_on_the_results": {"doubts": ["It ends on a hexagonally stacked bilayer, which is one of this polytype's two sorts of terrace.", "Si85–C73 parted between intermediate 2 and the path's end, where no saddle was located, so the saddles given are those of other parts of the step."]}, "run_times": ["r²SCAN+rVV10 relaxation in VASP, with the learned potential PET-MAD choosing the steps (120 atoms): 325 s on 16 vCPUs (AMD EPYC).", "r²SCAN+rVV10 single point in VASP, after a rough start in RPBE, 15 runs (120 to 125 atoms): 179 to 277 s each on 32 vCPUs (AMD EPYC, Intel Xeon).", "search for the step's paths with the learned potential PET-MAD and D3(BJ) (125 atoms): 4,031 s on 16 vCPUs (AMD EPYC).", "starts for a second search with the learned potential PET-MAD and D3(BJ) (125 atoms): 222 s on 8 vCPUs (AMD EPYC).", "searches for saddles and their ends with a learned potential, and not DFT (125 atoms): 147 s on one shared H100.", "single points on a second search's paths with the learned potential PET-MAD and D3(BJ) (125 atoms): 97 s on 4 vCPUs (AMD EPYC).", "r²SCAN+rVV10 relaxation in VASP, with the learned potential PET-MAD choosing the steps, 8 runs (120 to 125 atoms): 175 to 444 s each on 32 vCPUs (AMD EPYC, Intel Xeon).", "r²SCAN+rVV10 relaxation of a molecule in VASP, with the learned potential PET-MAD choosing the steps, 3 runs (2 to 3 atoms): 79 to 112 s each on 8 vCPUs (AMD EPYC, Intel Xeon).", "r²SCAN+rVV10 single point of a molecule in VASP, after a rough start in RPBE, 3 runs (2 to 3 atoms): 91 to 112 s each on 8 vCPUs (AMD EPYC, Intel Xeon).", "r²SCAN+rVV10 search for saddles and their ends in VASP, with the learned potential PET-MAD choosing the steps (125 atoms): 8,040 s on 32 vCPUs (AMD EPYC).", "search for the lowest product with the learned potential PET-MAD and D3(BJ), 2 runs (122 to 125 atoms): 244 to 381 s each on 16 vCPUs (AMD EPYC, Intel Xeon).", "first guesses at the step's saddles with the learned potential PET-MAD and D3(BJ) (122 atoms): 212 s on 16 vCPUs (AMD EPYC).", "relaxations with a learned potential, and not DFT (122 atoms): 20 s on one shared H100.", "checks of the proposed structures with the learned potential PET-MAD and D3(BJ) (122 atoms): 32 s on 8 vCPUs (AMD EPYC).", "rev-vdW-DF2 single point of a molecule in VASP, after a rough start in RPBE, 3 runs (2 to 3 atoms): 34 to 39 s each on 8 vCPUs (AMD EPYC, Intel Xeon).", "RPBE single point of a molecule in VASP, after a rough start in RPBE, 3 runs (2 to 3 atoms): 18 to 20 s each on 8 vCPUs (AMD EPYC, Intel Xeon).", "HSE06-D3(BJ) single point of a molecule in VASP, after a rough start in RPBE, 3 runs (2 to 3 atoms): 25 to 32 s each on 8 vCPUs (AMD EPYC, Intel Xeon).", "rev-vdW-DF2 single point in VASP, after a rough start in RPBE, 6 runs (120 to 125 atoms): 113 to 165 s each on 16 vCPUs (AMD EPYC, Intel Xeon).", "RPBE single point in VASP, after a rough start in RPBE, 6 runs (120 to 125 atoms): 89 to 127 s each on 16 vCPUs (AMD EPYC, Intel Xeon).", "HSE06-D3(BJ) single point in VASP, after a rough start in RPBE, 6 runs (120 to 125 atoms): 185 to 797 s each on 32 vCPUs (AMD EPYC, Intel Xeon).", "r²SCAN+rVV10 force constants by finite differences in VASP, 6 runs (120 to 125 atoms): 3,239 to 6,278 s each on 32 vCPUs (AMD EPYC, Intel Xeon).", "r²SCAN+rVV10 force constants by finite differences in VASP, 3 runs (2 to 3 atoms): 263 to 425 s each on 8 vCPUs (AMD EPYC, Intel Xeon)."]}